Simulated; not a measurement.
{"formula": "TaCl4", "space_group": "C2/m", "property": "relaxed structure and ground state", "method": {"name": "MS2", "program": "VASP 6.6.1", "in_general": "The crystal is relaxed with density functional theory in VASP, a plane-wave PAW code, using MS2, a meta-GGA functional, with spin. DFT starts from a learned potential's guess (PET-MAD or PET-OMat) where that lies near the starting structure, and from the starting structure too where the guess goes far. A few collinear magnetic orders are tried wherever a moment survives, and the relaxation keeps the starting symmetry unless such an order lowers it. All this is at 0 K, for perfectly ordered crystals, without zero-point energy, spin–orbit coupling, a Hubbard U or long-range dispersion forces. VASP gives the energies, forces and stresses, and our own optimiser moves the atoms and the cell, with the stress corrected for the finite cutoff. In our tests, runs on one structure settled in states up to 0.17 eV per atom apart, and volumes were up to 8% too small."}, "values": {"volume_Å3_per_atom": 27.5, "density_g_per_cm3": 3.9, "formation_energy_eV_per_atom": -1.373, "band_gap_eV": 1.28, "least_direct_gap_eV": 1.3, "magnetic_order": "none"}, "structure": {"cell": {"a": 12.613, "b": 6.755, "c": 8.53, "beta": 130.82}, "sites": [["Ta", "4g", 0, 0.2189, 0], ["Cl", "4i", 0.2003, 0, 0.1751], ["Cl", "4i", 0.3268, 0, 0.8485], ["Cl", "8j", 0.0198, 0.2447, 0.2869]], "relaxed_in": "MS2", "starting_structure": "a measured one from the Crystallography Open Database", "before_relaxation": {"space_group": "C2/m", "cell": {"a": 11.898, "b": 6.775, "c": 8.145, "beta": 131.53}, "sites": [["Ta", "4g", 0, 0.2203, 0], ["Cl", "4i", 0.2129, 0, 0.1855], ["Cl", "4i", 0.3129, 0, 0.8363], ["Cl", "8j", 0.023, 0.2438, 0.3017]]}}, "measured": ["Measured at an unlisted temperature: a = 11.898 Å, b = 6.775 Å, c = 8.145 Å and β = 131.53° (Zeitschrift für Kristallographie 211, 818, 1996; COD 8103875). The relaxed volume is 11.9% larger. In the measured cell, the relaxed fractional coordinates put every atom within 0.13 Å of its measured place."], "notes_on_the_results": {"notes": ["Relaxed TaCl₄: space group C2/m, 10 atoms in the primitive cell, 27.50 Å³ per atom, 3.90 g/cm³", "Neighbours: Ta has 6 Cl (2 at 2.30, 2 at 2.42 and 2 at 2.52 Å) and 1 Ta at 2.96 Å [TaCl₆ octahedron, angles 82 to 105°]. Cl1 has 2 Ta at 2.42 Å (75° apart). Cl2 has 2 Ta at 2.52 Å (98° apart). Cl3 has 1 Ta at 2.30 Å.", "The strongest bonds, judged by their lengths, form chains, and the shortest contact between those is Cl–Cl at 3.89 Å.", "Formation energy: −1.373 eV per atom, from bcc Ta (space group Im-3m) and Cl₂ molecules.", "Magnetism: no moments. No lower state came from starting with parallel or opposed spins.", "Band gap (MS2): 1.28 eV, indirect, from a point near k = (0.61, 0.28, 0.17) to Γ. The least direct gap is 1.30 eV, at Γ. Here k is in the reciprocal axes of the conventional cell."]}, "run_times": {"this_calculation": ["VASP, MS2 single point, 3 runs (10 atoms, 24 k-points, light settings): from 3.1 min (spin-polarised) to 5.7 min on 4 vCPUs (AMD EPYC), summing to 12 min.", "The learned potential PET-OMat, finite-difference Hessian to precondition DFT's relaxation, 2 runs (10 atoms): 7 to 10 s each on 4 vCPUs (AMD EPYC).", "VASP, MS2 relaxation, 2 runs (10 atoms): 3.4 min (24 k-points, 5 steps) and 5.6 min (100 k-points, 3 steps) on 16 vCPUs (AMD EPYC).", "VASP, MS2 single point with band energies (10 atoms, 45 k-points, bands at 89 k-points): 5.6 min on 16 vCPUs (AMD EPYC).", "Together these used 4.7 vCPU-hours."]}}